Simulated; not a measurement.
{"formula": "La2Pt4Al5", "space_group": "Fmmm", "property": "plasma frequency and Fermi velocity", "method": {"name": "r²SCAN", "program": "The DFT code and BoltzTraP2 26.3.1", "known_error": "In our tests on 28 metals, its plasma frequencies missed the measured ones by 13% in the median and were mostly too high, most of all in the magnets Fe and FeSn, at 1.7 and 2.6 times the measured."}, "notes": ["BoltzTraP2 interpolated the bands from 3780 irreducible k-points. The sums over the Fermi surface are at 300 K, without spin–orbit coupling. The plasma frequency is Drude's, unscreened. All electrons are taken to have one mean free path λ, which isn't calculated. Correlations that make electrons heavier are left out."], "structure": {"cell": {"a": 5.57, "b": 9.763, "c": 15.709}, "sites": [["La", "8i", 0, 0, 0.3632], ["Pt", "16m", 0, 0.1541, 0.1317], ["Al", "4a", 0, 0, 0], ["Al", "8e", 0.25, 0.25, 0], ["Al", "8f", 0.25, 0.25, 0.25]], "relaxed_in": "r²SCAN", "starting_structure": "a calculated one from the Alexandria database"}, "values": {"plasma_frequency_eV": 3.62, "rms_fermi_velocity_1e5_m_per_s": 5.33, "resistivity_times_mean_free_path_1e-16_ohm_m2": 21.1, "lowest_plasma_frequency_eV": 2.81, "highest_plasma_frequency_eV": 4.12, "resistivity_times_mean_free_path_along_best_axis_1e-16_ohm_m2": 17.7, "resistivity_times_mean_free_path_along_worst_axis_1e-16_ohm_m2": 31.3}, "ground_state": {"method": "r²SCAN", "program": "dft", "energy_above_hull_meV_per_atom": 84, "magnetic_order": "none"}, "notes_on_the_results": {"notes": ["The plasma frequency is 4.12 eV along a, 3.80 along b and 2.81 along c, with a root mean square of 3.62. On their own k-mesh, these sums have 0.34 states per eV and atom at the Fermi level.", "The resistivity times λ is 17.7 × 10⁻¹⁶ Ω m² along a, 18.7 along b and 31.3 along c, with a harmonic mean of 21.1."]}, "run_times": {"this_property": ["r²SCAN single point with band energies, 11 runs (11 atoms, 240 k-points): from 8 s (bands at 70 k-points) to 50 s (bands at 1,260 k-points) on 16 vCPUs, summing to 5.5 min.", "BoltzTraP2, band interpolation and Boltzmann transport, 4 runs (11 atoms, 6 bands): from 5 s (70 irreducible k-points) to 12 s (1,330 irreducible k-points) on 4 vCPUs (AMD EPYC), summing to 28 s.", "BoltzTraP2, band interpolation and Boltzmann transport (11 atoms, 6 bands, 3,780 irreducible k-points): 60 s on 32 vCPUs (AMD EPYC).", "Together these used 2.0 vCPU-hours."]}}